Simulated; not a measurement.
{"formula": "LaPtAuIn", "space_group": "F-43m", "property": "orbital make-up of the electronic states", "method": {"name": "r²SCAN, with Löwdin's projections of the states", "program": "our DFT code", "known_error": "In our tests on 61 crystals, our DFT code and VASP agreed within 0.05 eV on a centre and 1 point on a share nine times in ten, but another choice of orbitals often changes a share by 10 to 60% of itself, and typically moves a centre by 0.1 eV, or by 0.3 for an early metal's d and 0.7 for a metal's p."}, "notes": ["Our DFT code projects the states on free atoms' orbitals, made orthogonal by Löwdin's method, and our own script averages over energy, so counts and shares are approximate.", "A shell's centre is the mean energy of the middle 80% of its filled states, over all its element's atoms, and its marks are the means around their 10% and 90% points. Its count includes its share of the bonds, so a formally empty shell has one too.", "Energies are from the Fermi level, and states are counted down to −12 eV, or −17 for La 5d, In 5s and In 5p. A shell may have gaps between its marks, so its centre is a mean and needn't be a level. Weight in a distant band can pull a mark far out, and the centre too.", "Densities of states are of both spins, and are converged to about 5%, except beside narrow peaks and in dips. Those at the Fermi level are averaged over about 0.1 eV, so beside a steep edge they take in its tail.", "The rest of the states lies in shells that aren't named, such as most elements' outer s, or in no orbital, as between the atoms. Most metals' empty p shells aren't projected on, so their neighbours' counts and shares take in part of that weight.", "The d shell of La is wide enough to take in part of the neighbours' states, so its weight in the filled states and at the Fermi level can be too high.", "The f shell of La is empty in the free atom, so its count is mixed in from other states, and its weight in the filled states and at the Fermi level depends much on the projection.", "These states are calculated without spin–orbit coupling, which would split Au 5d, In 5p and Pt 5d."], "values": {"filled_shells": {"La 5d": {"electrons_per_atom": 2.3, "centre_eV": -3.1, "lower_mark_eV": -6.0, "upper_mark_eV": -0.4}, "La 4f": {"electrons_per_atom": 0.2, "centre_eV": -2.41, "lower_mark_eV": -4.9, "upper_mark_eV": -0.3}, "Pt 5d": {"electrons_per_atom": 9.0, "centre_eV": -2.75, "lower_mark_eV": -4.0, "upper_mark_eV": -1.7}, "Au 5d": {"electrons_per_atom": 9.6, "centre_eV": -4.77, "lower_mark_eV": -5.4, "upper_mark_eV": -3.5}, "In 5s": {"electrons_per_atom": 1.3, "centre_eV": -5.51, "lower_mark_eV": -7.3, "upper_mark_eV": -1.2}, "In 5p": {"electrons_per_atom": 2.0, "centre_eV": -3.1, "lower_mark_eV": -6.4, "upper_mark_eV": -0.3}}, "states_at_the_fermi_level_per_eV_per_atom": 0.6, "mean_states_per_eV_per_atom_in_ranges_from_the_fermi_level": {"−1.5 to 0 eV": 0.45, "−0.3 to 0 eV": 0.56, "0 to 0.3 eV": 0.64, "0 to 1.5 eV": 0.47}, "shares_at_the_fermi_level_percent": {"In 5p": 34, "La 5d": 32, "Pt 5d": 12, "Au 5d": 4, "La 4f": 3, "In 5s": 2, "the rest": 12}, "states_at_the_fermi_level_per_eV_per_atom_of_its_element": {"La 5d": 0.76, "La 4f": 0.075, "Pt 5d": 0.3, "Au 5d": 0.1, "In 5s": 0.043, "In 5p": 0.83}}, "structure": {"cell": {"a": 7.1}, "sites": [["La", "4a", 0, 0, 0], ["Pt", "4c", 0.25, 0.25, 0.25], ["Au", "4d", 0.75, 0.75, 0.75], ["In", "4b", 0.5, 0.5, 0.5]], "relaxed_in": "r²SCAN", "starting_structure": "a calculated one from the Alexandria database"}, "ground_state": {"method": "r²SCAN", "program": "our DFT code", "energy_above_hull_meV_per_atom": 127, "magnetic_order": "none"}, "notes_on_the_results": {"notes": ["Within 1.5 eV of the Fermi level the density of states, per eV and atom and averaged over about 0.1 eV, is highest (0.65) at +0.20 eV. Within 1.5 eV of the Fermi level it is lowest (0.33) at −0.65 eV."]}, "run_times": {"this_property": ["Our DFT code, r²SCAN single point with density of states (4 atoms, 9×9×9 k-mesh, 16×16×16 k-mesh for the density of states): 39 s on 4 vCPUs (Intel Xeon)."]}}